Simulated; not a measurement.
{"formula": "ZrFe4Au", "space_group": "F-43m", "property": "Mössbauer parameters", "of": {"nucleus": "197Au"}, "method": {"name": "r²SCAN", "program": "dft", "known_error": "In our tests on ten salts, and no alloy, its splittings missed the measured ones by 0.4 mm/s on average, and by as much where they were small."}, "notes": ["The parameters are for atoms at rest. They are calculated with harder PAW data than usual. Velocities are for the γ ray of 77.3 keV.", "The hyperfine field rests on the calculated magnetic order, leaves out its orbital and dipolar parts, which can be as large, and isn't given as a value. It has hardly been tested at this nucleus, and may be several times off.", "The line was fitted to shifts from −1.47 to +2.45 mm/s, so one outside that range may be further off.", "The values leave out spin–orbit coupling.", "The remaining notes are on the crystal's structure and ground state.", "r²SCAN puts the magnetic metals Cr, Fe and Co too low in energy beside many of their compounds, so one that has been made can seem unstable, most of all where that element is among its competing phases.", "r²SCAN can give a metal moments that are too large, or that the real one lacks, and can choose the wrong order."], "values": {"sites": {"Au": {"isomer_shift_mm_per_s": null, "quadrupole_splitting_mm_per_s": 0, "contact_hyperfine_field_T": null}}}, "structure": {"cell": {"a": 6.977}, "sites": [["Zr", "4a", 0, 0, 0], ["Fe", "16e", 0.6259, 0.6259, 0.6259], ["Au", "4c", 0.25, 0.25, 0.25]], "relaxed_in": "r²SCAN", "starting_structure": "a calculated one from the Alexandria database"}, "ground_state": {"method": "r²SCAN", "program": "dft", "energy_above_hull_meV_per_atom": 69, "magnetic_order": "ferrimagnetic"}, "notes_on_the_results": {"notes": ["At Au the isomer shift comes out as +2.98 mm/s.", "At Au the calculation gives a contact hyperfine field of +25.0 T, counted as positive along the crystal's net spin moment.", "By Löwdin's projections, Au's d orbitals hold 9.58 electrons. These counts move charge from anions to cations, so they compare only between sites with like neighbours, and to about 0.03 electron.", "The isomer shift is against a source in Pt, from the density at the nucleus by a straight line that is fitted to the measured shifts of 12 sites. It misses those by nearly a fifth of their range, so the shift isn't given as a value."]}, "run_times": {"this_property": ["r²SCAN single point with electric field gradients (6 atoms, 17×17×17 k-mesh, spin-polarised, 800 eV cutoff): 49 s on 16 vCPUs (AMD EPYC).", "r²SCAN single point with electric field gradients (6 atoms, 13×13×13 k-mesh, spin-polarised, 800 eV cutoff): 1.7 min on 4 vCPUs (AMD EPYC).", "r²SCAN single point (6 atoms, 1,024 k-points, spin-polarised): 46 s on 4 vCPUs (AMD EPYC).", "Together these used 23 vCPU-minutes."]}}